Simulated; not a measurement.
{"formula": "Hg2Ni2SF6", "space_group": "Fd-3m", "property": "orbital make-up of the electronic states", "method": {"name": "r²SCAN+U (U = 2.4 eV on Ni), with Löwdin's projections of the states", "program": "our DFT code", "known_error": "In our tests on eleven compounds of Cr to Ni, VASP's U, which acts on other orbitals than our DFT code's, gave the d states 1 to 9 points more of the valence edge, in one made the lowest empty state another band's, and moved the d states' centre up by up to 0.4 eV and the anion's p down by up to 0.6 in the five where those were compared, while another choice of orbitals often changes a share by 10 to 60% of itself."}, "notes": ["Our DFT code projects the states on free atoms' orbitals, made orthogonal by Löwdin's method, and our own script averages over energy, so counts and shares are approximate.", "A shell's centre is the mean energy of the middle 80% of its filled states, over all its element's atoms, and its marks are the means around their 10% and 90% points. Its count includes its share of the bonds, so a formally empty shell has one too.", "What a shell has below the lowest energy that is counted, as in the 2s bands of N, O and F, is left out, so its count can be short.", "Energies are from the valence-band top, and states are counted down to −12 eV, or −17 for Hg 5d. A shell may have gaps between its marks, so its centre is a mean and needn't be a level. Weight in a distant band can pull a mark far out, and the centre too.", "The U lowers the filled states of the shell that it acts on and raises the empty ones, so these figures depend on its size.", "The shares of the highest filled and the lowest empty state are means over any states that are degenerate with them. Those within 0.3 eV can differ, since a flatter band nearby can outweigh that state.", "These states are calculated without spin–orbit coupling, which would split Hg 5d.", "The remaining notes are on the crystal's structure and ground state.", "In our tests on five chlorides and bromides, the gap in r²SCAN with a U was up to 1.5 eV too narrow. We have tested no fluoride, whose gap may be several eV too narrow.", "r²SCAN+U can choose the wrong magnetic order, or give one to a crystal that really has none."], "caution": "Some of these results are doubtful; see the notes after them.", "structure": {"origin_choice": 2, "cell": {"a": 10.731}, "sites": [["Hg", "16c", 0, 0, 0], ["Ni", "16d", 0.5, 0.5, 0.5], ["S", "8a", 0.125, 0.125, 0.125], ["F", "48f", 0.4309, 0.125, 0.125]], "relaxed_in": "r²SCAN+U (U = 2.4 eV on Ni)", "starting_structure": "a calculated one from the Materials Project"}, "values": {"filled_shells": {"Hg 5d": {"electrons_per_atom": 9.9, "centre_eV": -5.78, "lower_mark_eV": -7.3, "upper_mark_eV": -3.8}, "Ni 3d": {"electrons_per_atom": 8.1, "centre_eV": -1.8, "lower_mark_eV": -4.7, "upper_mark_eV": -0.4}, "S 3p": {"electrons_per_atom": 4.8, "centre_eV": -4.04, "lower_mark_eV": -8.1, "upper_mark_eV": -1.3}, "F 2p": {"electrons_per_atom": 5.8, "centre_eV": -2.91, "lower_mark_eV": -4.9, "upper_mark_eV": -1.0}}, "shares_within_0.3_eV_of_the_valence_band_top_percent": {"Ni 3d": 56, "F 2p": 35, "S 3p": 5, "Hg 5d": 3, "the rest": 2}, "shares_within_0.3_eV_of_the_conduction_band_bottom_percent": {"F 2p": 5, "Hg 5d": 4, "S 3p": 3, "the rest": 88}, "shares_of_the_highest_filled_state_percent": {"Ni 3d": 51, "F 2p": 38, "S 3p": 5, "Hg 5d": 4, "the rest": 2}, "shares_of_the_lowest_empty_state_percent": {"Hg 5d": 4, "F 2p": 3, "the rest": 93}}, "ground_state": {"method": "r²SCAN+U", "program": "our DFT code", "energy_above_hull_meV_per_atom": 0, "magnetic_order": "antiferromagnetic"}, "notes_on_the_results": {"notes": ["The rest of the states lies in shells that aren't named, such as most elements' outer s, or in no orbital, as between the atoms. At the conduction-band bottom it is so large that the named shells are a poor description. Most metals' empty p shells aren't projected on, so their neighbours' counts and shares take in part of that weight."]}, "run_times": {"this_property": ["Our DFT code, r²SCAN+U single point with density of states (22 atoms, 4×4×4 k-mesh, 9×9×9 k-mesh for the density of states, spin-polarised): 86 s on 16 vCPUs (AMD EPYC)."]}}